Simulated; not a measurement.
{"formula": "Li2MnV(PO4)2F2", "space_group": "P-1", "property": "relaxed structure and formation energy", "method": {"name": "r²SCAN+U (U = 1.7 eV on Mn and 1 eV on V)", "program": "dft", "known_error": "On oxides and halides with a U in our tests, it missed measured formation enthalpies by 0.03 eV per atom and volumes by 1% on average. Its competing phases and elements may have used any of our builds. Put on one zero, their energies agreed within 0.13 meV per atom in nine of ten, but about one magnetic run in fifty ended in another state."}, "notes": ["A learned potential took the relaxation's first steps, and DFT finished it. No distortion of lower symmetry was looked for, except any that an order of spins or orbitals brings, so the crystal may be unstable against one.", "The hull is built from a list of measured and predicted phases of these elements, in the same method. Most of those were relaxed by a learned potential and then loosely by DFT, which in a few left the potential's cell as it was.", "The energies of the metals with a U, and of O₂, F₂ and Cl₂, each have a shift that is fitted to measured formation enthalpies.", "In our tests on fluorides of Cr and Co, the method favoured the metal's higher valence by about 0.2 eV per metal atom, which bears on the energy above the hull.", "A label such as O1 counts that element's sites, in the structure's order.", "The relaxed crystal is itself among the listed phases, one from the Materials Project.", "Its gap is called direct or indirect in the zone of the magnetic cell, which is twice as large as the crystal's primitive cell and folds its bands.", "In our tests on oxides, the gap in r²SCAN with a U missed measured ones by 0.5 eV on average, and was about as often too wide as too narrow.", "r²SCAN+U can choose the wrong magnetic order, or give one to a crystal that really has none."], "caution": "Some of these results are doubtful; see the notes after them.", "values": {"formation_energy_eV_per_atom": -2.647, "energy_above_hull_meV_per_atom": 8, "band_gap_eV": 0.91, "gap_is_direct": false, "least_direct_gap_eV": 0.94, "density_g_per_cm3": 3.31, "volume_Å3_per_atom": 10.9, "magnetic_order": "antiferromagnetic", "kind_of_order_is_decided_in_this_method": true, "net_moment_μB_per_formula_unit": 0.0, "dimensions_of_bonding": 3, "is_polar": false, "nearest_neighbours_Å": {"P–O": 1.53, "Li–F": 1.87, "Mn–O": 1.92, "V–F": 1.92}, "neighbours": {"Li": "1 F at 1.87 Å and 4 O at 2.03 to 2.19 Å", "Mn": "4 O (2 at 1.92 and 2 at 1.93 Å) and 2 F at 2.15 Å [MnO₄F₂ octahedron]", "V": "2 F at 1.92 Å and 4 O (2 at 1.95 and 2 at 2.06 Å) [VF₂O₄ octahedron, angles 85 to 95°]", "P": "4 O (1 at 1.53, 2 at 1.54 and 1 at 1.55 Å)", "O1": "1 P at 1.53 Å and 1 Mn at 1.92 Å (P–O–Mn 144°)", "O2": "1 P at 1.55 Å, 1 Mn at 1.93 Å and 1 Li at 2.03 Å", "O3": "1 P at 1.54 Å, 1 V at 1.95 Å and 1 Li at 2.10 Å", "O4": "1 P at 1.54 Å, 1 V at 2.06 Å and 2 Li at 2.08 and 2.19 Å", "F": "1 Li at 1.87 Å, 1 V at 1.92 Å and 1 Mn at 2.15 Å"}, "shortest_distances_of_other_pairs_Å": {"Li–Li": 2.94, "Li–V": 2.96, "Li–Mn": 3.46, "Mn–V": 3.7}, "lowest_mixture_of_other_formulas": [{"formula": "LiVO(PO4)", "space_group": "Pnma", "share_of_atoms": 0.333, "formation_energy_eV_per_atom": -2.584, "structure_is_from": "the Materials Project"}, {"formula": "Mn2P2O7", "space_group": "C2/m", "share_of_atoms": 0.306, "formation_energy_eV_per_atom": -2.459}, {"formula": "Li2MnV(P2O7)2", "space_group": "P2_1", "share_of_atoms": 0.153, "formation_energy_eV_per_atom": -2.514, "structure_is_from": "the Materials Project"}, {"formula": "Li2VF6", "space_group": "P4_2/mnm", "share_of_atoms": 0.125, "formation_energy_eV_per_atom": -3.145, "structure_is_from": "the Materials Project"}, {"formula": "LiF", "space_group": "Fm-3m", "share_of_atoms": 0.083, "formation_energy_eV_per_atom": -3.182, "structure_is_from": "the Materials Project"}], "energy_above_that_mixture_meV_per_atom": 8}, "structure": {"cell": {"a": 5.18, "b": 5.229, "c": 7.31, "alpha": 109.87, "beta": 104.66, "gamma": 98.18}, "sites": [["Li", "2i", 0.4147, 0.0679, 0.6843], ["Mn", "1a", 0, 0, 0], ["V", "1h", 0.5, 0.5, 0.5], ["P", "2i", 0.0484, 0.3718, 0.7361], ["O", "2i", 0.1334, 0.6748, 0.8925], ["O", "2i", 0.1432, 0.1699, 0.838], ["O", "2i", 0.2077, 0.336, 0.5814], ["O", "2i", 0.2647, 0.7274, 0.3794], ["F", "2i", 0.3875, 0.1761, 0.2457]], "relaxed_in": "r²SCAN+U (U = 1.7 eV on Mn and 1 eV on V)", "before_relaxation": {"source": "a calculated one from the Materials Project", "space_group": "P-1", "cell": {"a": 5.255, "b": 5.315, "c": 7.454, "alpha": 109.55, "beta": 105.13, "gamma": 97.81}, "sites": [["Li", "2i", 0.4167, 0.0723, 0.6877], ["Mn", "1a", 0, 0, 0], ["V", "1h", 0.5, 0.5, 0.5], ["P", "2i", 0.0528, 0.377, 0.7388], ["O", "2i", 0.1358, 0.6774, 0.8906], ["O", "2i", 0.1441, 0.1775, 0.8427], ["O", "2i", 0.2155, 0.3365, 0.589], ["O", "2i", 0.2587, 0.7203, 0.3802], ["F", "2i", 0.3809, 0.1706, 0.2453]]}}, "notes_on_the_results": {"notes": ["Through its 4 O and 1 F, Li shares edges with 1 Li, 2 V and 1 P, and corners with 2 Mn and 2 P. Through its 4 O and 2 F, Mn shares corners with 4 Li, 2 V and 4 P. Through its 4 O and 2 F, V shares edges with 4 Li, and corners with 2 Mn and 4 P. Through its 4 O, P shares an edge with 1 Li, and corners with 2 Li, 2 Mn and 2 V.", "The formation energy is relative to bcc Li, Mn's fitted energy, V's fitted energy, black P (measured enthalpies usually start from red P or else from white P, which lies higher), O₂'s fitted energy and F₂'s fitted energy.", "Another structure of this formula, one from the Materials Project in space group P-1 too, lies 3 meV per atom above the crystal, which counts as a tie, and has nearly the same volume.", "Occupations of the d shells' natural orbitals, out of 1 for each spin, with U = 1.7 eV on Mn and 1 eV on V: Mn, majority 1.00 × 2, 0.99 × 2, 0.42 and minority 0.23, 0.12, 0.08, 0.06, 0.05; V, majority 0.99, 0.98, 0.24, 0.20, 0.13 and minority 0.20, 0.18, 0.10, 0.07, 0.06.", "The electrons with a U may settle in several states, and this is the lowest that a search found in this cell."]}, "run_times": {"relaxation_and_ground_state": ["The learned potential PET-OMat, first guess at the structure, which DFT may not use (16 atoms): 11 s on 4 vCPUs (AMD EPYC).", "r²SCAN+U single point, 7 runs (spin-polarised): from 27 s (32 atoms, 24 k-points, light settings) to 3.5 min (16 atoms, 288 k-points) on 4 vCPUs, summing to 9.5 min.", "r²SCAN+U single point, 24 runs (spin-polarised): from 11 s (16 atoms, 120 k-points, light settings) to 90 s (16 atoms, 245 k-points) on 16 vCPUs, summing to 14 min.", "r²SCAN+U search for the lowest filling of the orbitals, 2 runs (spin-polarised, light settings): 18 s (32 atoms, 12 k-points) and 50 s (16 atoms, 18 k-points) on 4 vCPUs (Intel Xeon).", "r²SCAN+U relaxation (16 atoms, 120 k-points, spin-polarised, 7 steps): 65 s on 4 vCPUs (AMD EPYC 9R45).", "r²SCAN+U relaxation, 3 runs (spin-polarised): from 26 s (16 atoms, 120 k-points, 8 steps) to 1.9 min (32 atoms, 60 k-points, 10 steps) on 16 vCPUs, summing to 3.3 min.", "r²SCAN+U relaxation (32 atoms, 144 k-points, spin-polarised, 6 steps): 8 s on one H100 GPU.", "r²SCAN+U single point with band energies, 3 runs (32 atoms, 144 k-points, spin-polarised): from 33 s (bands at 89 k-points) to 2.0 min (bands at 239 k-points) on 16 vCPUs, summing to 3.3 min.", "Together these used 6.2 vCPU-hours and 8 s of an H100."]}}